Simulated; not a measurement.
{"formula": "ScMg2Ag6", "space_group": "C2/c", "property": "plasma frequency and Fermi velocity", "method": {"name": "r²SCAN", "program": "The DFT code and BoltzTraP2 26.3.1", "known_error": "In our tests on 28 metals, its plasma frequencies missed the measured ones by 13% in the median and were mostly too high, most of all in the magnets Fe and FeSn, at 1.7 and 2.6 times the measured."}, "notes": ["BoltzTraP2 interpolated the bands from 3872 irreducible k-points. The sums over the Fermi surface are at 300 K, without spin–orbit coupling. The plasma frequency is Drude's, unscreened. All electrons are taken to have one mean free path λ, which isn't calculated. Correlations that make electrons heavier are left out."], "values": {"plasma_frequency_eV": 3.79, "rms_fermi_velocity_1e5_m_per_s": 4.94, "resistivity_times_mean_free_path_1e-16_ohm_m2": 18.4, "lowest_plasma_frequency_eV": 3.63, "highest_plasma_frequency_eV": 4.01, "resistivity_times_mean_free_path_along_best_axis_1e-16_ohm_m2": 16.9, "resistivity_times_mean_free_path_along_worst_axis_1e-16_ohm_m2": 19.7}, "structure": {"cell": {"a": 13.448, "b": 9.792, "c": 5.006, "beta": 98.76}, "sites": [["Sc", "4e", 0, 0.1271, 0.25], ["Mg", "8f", 0.1681, 0.3725, 0.0882], ["Ag", "8f", 0.0573, 0.3795, 0.5315], ["Ag", "8f", 0.1121, 0.1257, 0.8013], ["Ag", "8f", 0.2235, 0.1246, 0.3587]], "relaxed_in": "r²SCAN", "starting_structure": "a calculated one from the Alexandria database"}, "ground_state": {"method": "r²SCAN", "program": "dft", "energy_above_hull_meV_per_atom": 59, "magnetic_order": "none"}, "notes_on_the_results": {"notes": ["The plasma frequency is 4.01 eV at 12° from the normal to the ab plane, 3.74 along b and 3.63 at 12° from a, with a root mean square of 3.79. On their own k-mesh, these sums have 0.41 states per eV and atom at the Fermi level.", "The resistivity times λ is 16.9 × 10⁻¹⁶ Ω m² at 28° from the normal to the ab plane, 18.9 along b and 19.7 at 9° from [10−1], with a harmonic mean of 18.4."]}, "run_times": {"this_property": ["r²SCAN single point with band energies, 17 runs (18 atoms, 147 k-points): from 48 s (bands at 70 k-points) to 3.2 min (bands at 553 k-points) on 16 vCPUs, summing to 29 min.", "BoltzTraP2, band interpolation and Boltzmann transport, 4 runs (18 atoms, 8 bands): from 2 s (70 irreducible k-points) to 9 s (1,376 irreducible k-points) on 4 vCPUs (AMD EPYC), summing to 18 s.", "BoltzTraP2, band interpolation and Boltzmann transport (18 atoms, 8 bands, 3,872 irreducible k-points): 37 s on 32 vCPUs (AMD EPYC).", "Together these used 8.1 vCPU-hours."]}}